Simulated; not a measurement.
{"step": "Al(acac)(CH3)* → Al(CH3)* + acac*", "abbreviations": {"acac": "acetylacetonate, C5H7O2"}, "face": "RuAl(110)", "about": "Part of a network of reactions for the thermal atomic layer deposition of RuAl on itself. The slab was cut from the crystal at rev-vdW-DF2's lattice (a = 2.993 Å), and is 6.3 Å thick, with its lowest 50% of atoms held and Al and Ru outermost. In rev-vdW-DF2 its surface energy is 42% above that of the lowest face that was tried, (100), at chemical potentials midway between those of the film's equilibria with its two neighbouring solids. In rev-vdW-DF2's tests of this slab with Cl, CO and an adatom, a finer k-mesh than the energies' moved an energy of adsorption by up to 0.007 eV (0.4%), a wider cell (where the site was the same) by 0.01 eV (0.6%), and more held layers by 0.05 eV (2.7%), where the percentages are of those energies' mean size. The clean slab has no moment in rev-vdW-DF2, but r²SCAN+rVV10 has a magnetic state that is 1 meV an atom lower, which isn't used.", "method": "Plane-wave PAW DFT in our DFT code. rev-vdW-DF2 made the structures and vibrations, from starts that learned potentials proposed, and r²SCAN+rVV10, optB88-vdW and RPBE are single points on those structures. optB88-vdW is close kin to rev-vdW-DF2, so their agreement shows little, and RPBE has no dispersion, so it binds large fragments too weakly. A star marks what is adsorbed. Each fragment is alone in its cell on a clean face, where a film that grows is crowded and rough. Energies are electronic, with no zero-point energy unless they say so. The slab is Al32Ru32, with its lowest 32 atoms held, in a cell of 1.01 nm² by 25 Å, with a dipole correction. Its k-mesh is 2×2 shifted for structures and 3×3 for energies, which are extrapolated from a Gaussian smearing of 0.2 eV. Each energy had a search for lower electronic states. rev-vdW-DF2's also tested for a magnet, and the other methods have spin only where it found one. Wavenumbers are with the slab held still, so by the reduced mass the stretch of a bond to one of its atoms is too low, by up to about half where that atom is much the lighter. Reactants and products are each at their lowest found, and apart, from runs that aren't among those timed here. Atoms count as bonded within 1.22 times the sum of their covalent radii plus 0.1 Å, and hollows of different stacking aren't told apart.", "search": "The learned potential PET-MAD began 32 scans, and refined the lowest, which it also tried at 24 other places. Another learned potential climbed from 32 copies of the lowest tops. DFT tried 4 of the lowest paths, and a lower one may exist. Moves between sites and conformers are taken to be faster than the step. One calculator jumped between all these structures, which is the likely cause of any warning on its trajectory's energy.", "known_errors": ["Against 15 barriers of small molecules on Ru, Rh, Ir and NiAl, derived from measurements (three are those of functionals that match molecular beams, one of them RPBE), the mean absolute error was 0.41 eV (46% of the mean size) in rev-vdW-DF2, 0.50 (55%) in r²SCAN+rVV10, 0.35 (39%) in optB88-vdW and 0.16 (18%) in RPBE. On average rev-vdW-DF2 put the 7 from the gas 0.56 eV (77%) too low, the 5 splittings on the surface 0.29 eV (31%) too low and the 3 recombinations 0.28 eV (22%) too high. In rev-vdW-DF2, 29 differences between them of over 0.2 eV (0.87 on average) were 58% off, and 86% had the right sign. So rev-vdW-DF2 missed our pass mark (0.2 eV and 25%, with differences under 50% off and 85% right in sign). RPBE met it. Trends between faces are barely tested. No measured case had a halogen, a precursor or a large ligand, or was on Mo or a silicide.", "In all 26 whole reactions that were checked against tabulated enthalpies (of metal halides, carbonyls and RuO₄), all four methods put the way from the gaseous precursor to the film too far uphill, by a mean 1.6 to 1.9 eV a molecule (47% to 57% of the mean size). Their spread doesn't show this error, and how it's shared among the steps is unknown.", "A random 162 steps were searched again on PET-MAD alone, about three times as hard and from another seed. In rev-vdW-DF2 its top was over 0.1 eV lower (about 14% of a typical barrier) in 24, and that much higher in 11. Only 10 of the lower ones were converged saddles that lead to the products, and those were at most 0.5 eV lower.", "As a test of the program alone, VASP made r²SCAN+rVV10 single points on the same structures for 1099 steps of smaller fragments without spin. Its barriers differed from our DFT code's by a mean 0.004 eV (0.6% of their mean size), and by at most 0.03."], "outcome": "The top is a saddle that was converged on DFT's forces, with a negative curvature along its mode. DFT relaxations from its two sides gave the structures before and after it. Those could stop at 0.05 eV/Å, so either may be a shelf and no true minimum. It's the highest point of a path of several stages, not all of which DFT followed.", "top_above_the_reactants_eV": {"rev-vdW-DF2": 0.7, "r²SCAN+rVV10": 0.82, "optB88-vdW": 0.69, "RPBE": 0.61, "range": "0.21 eV, 30% of their mean size (0.13 eV without RPBE)"}, "reaction_energy_eV": {"rev-vdW-DF2": 0.56, "r²SCAN+rVV10": 0.62, "optB88-vdW": 0.57, "RPBE": 0.28, "range": "0.34 eV, 67% of their mean size (0.06 eV without RPBE)", "signs": "agree"}, "rates": {"about": "By transition-state theory, at kT/h over the highest in free energy of the top and the two sides, with no tunnelling, diffusion or count of equivalent paths. Where two fragments meet, a constant is per site, and is to be multiplied by both coverages. The adsorbate's atoms vibrate harmonically on a rigid slab, with imaginary modes and those under 50 cm⁻¹ raised to that, which understates the entropy of what is loosely bound.", "°C": [200, 300, 400], "forward": {"rev-vdW-DF2_zero_point_change_to_the_top_eV": 0.0, "rev-vdW-DF2_prefactor_over_the_top_at_300_°C_per_s": "5.2e+13", "log10_rate_constant_per_s": {"rev-vdW-DF2": [6.2, 7.6, 8.6], "r²SCAN+rVV10": [4.9, 6.5, 7.6], "optB88-vdW": [6.2, 7.6, 8.6], "RPBE": [7.1, 8.3, 9.2], "range": [2.2, 1.8, 1.6], "range_without_RPBE": [1.3, 1.1, 1.0]}}, "backward": {"rev-vdW-DF2_zero_point_change_to_the_top_eV": -0.04, "rev-vdW-DF2_prefactor_over_the_top_at_300_°C_per_s": "3.6e+12", "log10_rate_constant_per_s": {"rev-vdW-DF2": [11.4, 11.6, 11.8], "r²SCAN+rVV10": [10.8, 11.1, 11.3], "optB88-vdW": [11.6, 11.8, 11.9], "RPBE": [9.5, 10.0, 10.4], "range": [2.1, 1.8, 1.5], "range_without_RPBE": [0.8, 0.7, 0.6]}}}, "in_rev-vdW-DF2": {"apart": {"Al(acac)(CH3)*": "Al to 2 Al and 1 Ru; C to 1 Ru (×3); O to 1 Al (×2); C to 1 Al and 1 Ru; H to 1 Ru", "Al(CH3)*": "Al to 2 Al and 2 Ru", "acac*": "C to 1 Ru (×3); O to 1 Al; O to 1 Al and 1 Ru"}, "along_the_path": {"before": {"eV_against_the_top_on_the_structures_mesh": -0.14, "parting_Al1–O19_Å": 1.88, "bonded": "Al to 1 Al and 2 Ru; C to 1 Ru (×3); O to 1 Al and 1 Ru; O to 1 Al"}, "top": {"eV_against_the_top_on_the_structures_mesh": 0.0, "parting_Al1–O19_Å": 2.35, "bonded": "Al to 2 Al and 2 Ru; C to 1 Ru (×3); O to 1 Al and 1 Ru; O to 1 Al"}, "after": {"eV_against_the_top_on_the_structures_mesh": -0.12, "parting_Al1–O19_Å": 2.97, "bonded": "Al to 2 Al and 2 Ru; C to 1 Ru (×3); O to 1 Al and 1 Ru; O to 2 Al and 1 Ru"}}, "at_the_top": {"bonds_to_the_slab_Å": {"Al1–Ru(s)": [2.48, 2.54], "Al1–Al(s)": [2.71, 3.0], "C10–Ru(s)": [2.17], "O11–Al(s)": [1.9], "O11–Ru(s)": [2.21], "C12–Ru(s)": [2.22], "C14–Ru(s)": [2.17], "O19–Al(s)": [1.98]}, "own_bonds_Å": {"Al1–C2": 1.97, "C6–C10": 1.51, "C10–O11": 1.37, "C10–C12": 1.48, "C12–C14": 1.44, "C14–C15": 1.5, "Al1–O19": 2.35, "C14–O19": 1.39}, "bader_charge_e": -0.5, "bader_charges_e": {"Al1": 1.83, "C2": -0.71, "C6": 0.03, "C10": 0.47, "O11": -1.24, "C12": -0.12, "C14": 0.42, "C15": 0.02, "O19": -1.32}, "work_function_eV": {"clean": 4.91, "with_it": 4.17}, "d_band_centre_of_the_bonded_atoms_when_clean_eV": -0.83, "largest_move_of_a_slab_atom_Å": 0.16, "wavenumbers_cm-1": "141i 60 88 93 102 118 132 154 172 200 222 231 239 275 296 304 324 362 385 442 502 554 612 612 626 636 782 820 877 925 984 986 998 1088 1152 1160 1219 1250 1332 1346 1366 1393 1395 1406 1419 1422 1424 2591 2906 2921 2928 2991 3008 3012 3022 3029 3030", "structure_Å": "Al1 0.00 0.00 1.93; C2 -0.11 0.12 3.88; H3 0.76 0.67 4.28; H4 -1.03 0.65 4.20; H5 -0.13 -0.88 4.34; C6 5.97 1.03 3.20; H7 6.80 0.34 3.36; H8 5.38 1.07 4.14; H9 6.36 2.03 2.99; C10 5.08 0.55 2.07; O11 4.22 1.51 1.61; C12 4.65 -0.86 2.10; H13 5.39 -1.50 2.59; C14 3.35 -1.44 2.02; C15 3.01 -2.73 2.71; H16 2.44 -2.53 3.64; H17 2.31 -3.38 2.09; H18 3.90 -3.32 2.95; O19 2.25 -0.64 1.70; Al(s) -2.00 1.17 0.02; Al(s) 1.45 -1.24 0.00; Ru(s) 0.56 1.32 -0.10; Ru(s) -1.10 -1.29 0.04; Ru(s) 5.79 1.14 0.10; Al(s) 3.10 1.25 0.10; Ru(s) 4.13 -1.36 0.00"}}, "run_times": ["a search for a fragment's poses with the learned potential PET-MAD (83 atoms): 579 s on 16 vCPUs (Intel Xeon).", "a search for a step's saddles with the learned potential PET-MAD (83 atoms): 2,123 s on 16 vCPUs (Intel Xeon).", "rev-vdW-DF2 search for a saddle and its ends in our DFT code, with the learned potential PET-MAD choosing the steps, 2 runs (83 atoms): 262 to 1,106 s each on 16 vCPUs (AMD EPYC).", "rev-vdW-DF2 relaxation of a slab in our DFT code (64 atoms): 22 s on 16 vCPUs (AMD EPYC).", "rev-vdW-DF2 single point on a slab in our DFT code, with a search for lower electronic states, 3 runs (64 to 83 atoms): 15 to 615 s each on 16 vCPUs (AMD EPYC, Intel Xeon).", "r²SCAN+rVV10 single point on a slab in our DFT code, with a search for lower electronic states, 2 runs (64 to 83 atoms): 202 to 207 s each on 16 vCPUs (Intel Xeon).", "optB88-vdW single point on a slab in our DFT code, with a search for lower electronic states, 2 runs (64 to 83 atoms): 29 to 46 s each on 16 vCPUs (AMD EPYC).", "RPBE single point on a slab in our DFT code, with a search for lower electronic states, 2 runs (64 to 83 atoms): 24 to 75 s each on 16 vCPUs (AMD EPYC, Intel Xeon).", "searches for saddles and their ends with a learned potential, and not DFT (83 atoms): 35 s on one shared H100.", "rev-vdW-DF2 force constants of an adsorbate by finite differences in our DFT code, 4 runs (83 atoms): 261 to 657 s each on 16 vCPUs (AMD EPYC, Intel Xeon)."]}